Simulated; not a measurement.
{"formula": "AgGaSiS4", "space_group": "I-4", "property": "band gap", "method": {"name": "HSE06, without phonons or spin–orbit coupling, but for the values that name the coupling", "program": "dft", "known_error": "In our tests on 80 compounds of Cu or Ag, HSE06 missed the measured gap by 0.35 eV on average, and was usually too narrow."}, "notes": ["HSE06's band edges were sought on its k-mesh, at points where the ground state's bands lie at or near their edges, and where its own levels pointed to a narrower gap. So a place that symmetry doesn't fix is usually taken from those bands, and is only rough.", "Coordinates of k are in the reciprocal axes of the conventional cell."], "values": {"band_gap_eV": 3.56, "gap_type": "indirect", "valence_top_at": "near k = (0.17, 0.31, 1)", "conduction_bottom_at": "Γ", "least_direct_gap_eV": 3.91, "least_direct_gap_at": "Γ", "band_gap_with_spin_orbit_eV": 3.54}, "structure": {"cell": {"a": 5.735, "c": 9.425}, "sites": [["Ag", "2a", 0, 0, 0], ["Ga", "2b", 0, 0, 0.5], ["Si", "2c", 0, 0.5, 0.25], ["S", "8g", 0.2093, 0.253, 0.3617]], "relaxed_in": "r²SCAN", "starting_structure": "a calculated one from the Alexandria database"}, "ground_state": {"method": "r²SCAN", "program": "dft", "energy_above_hull_meV_per_atom": 0, "band_gap_eV": 2.83, "magnetic_order": "none"}, "notes_on_the_results": {"notes": ["The gap with spin–orbit coupling is HSE06's, less the 0.02 eV that the coupling takes from the gap in r²SCAN on this structure."]}, "run_times": {"this_property": ["HSE06 single point with band energies (7 atoms, 4×4×4 k-mesh, bands at 3 k-points): 18 s on 16 vCPUs (AMD EPYC).", "r²SCAN+SOC single point with band energies (7 atoms, 4×4×4 k-mesh, with a search for the band edges over many further k-points): 13 s on 16 vCPUs (AMD EPYC).", "Together these used 8.3 vCPU-minutes.", "Of these, the runs added for a study of the band edges with spin–orbit coupling (methods run: r²SCAN+SOC) used 3.5 vCPU-minutes.", "A calculation may also rest on runs that weren't added for it."]}}